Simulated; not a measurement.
{"formula": "Mg5ZnIn8", "space_group": "I-4", "property": "relaxed structure and formation energy", "method": {"name": "r²SCAN", "program": "dft", "known_error": "On alloys and other crystals with few anions or none in our tests, it missed measured formation enthalpies by 0.05 eV per atom and volumes by 1.5% on average. Its competing phases and elements may have used any of our builds. Put on one zero, their energies agreed within 0.13 meV per atom in nine of ten, but about one magnetic run in fifty ended in another state."}, "notes": ["The hull is built from a list of measured and predicted phases of these elements, in the same method. Most of those were relaxed by a learned potential and then loosely by DFT, which in a few left the potential's cell as it was.", "The states at the Fermi level are averaged over about 0.1 eV.", "A label such as Mg1 counts that element's sites, in the structure's order.", "The formation energy is relative to hcp Mg, hcp Zn and tetragonal In.", "Our list of phases has no other structure of this formula, so none was compared."], "structure": {"cell": {"a": 8.923, "c": 8.429}, "sites": [["Mg", "2a", 0, 0, 0], ["Mg", "8g", 0.0963, 0.1725, 0.6135], ["Zn", "2c", 0, 0.5, 0.25], ["In", "8g", 0.0562, 0.3408, 0.9301], ["In", "8g", 0.1253, 0.2104, 0.2585]], "relaxed_in": "r²SCAN", "before_relaxation": {"source": "a calculated one from the Alexandria database", "space_group": "I-4", "cell": {"a": 8.971, "c": 8.608}, "sites": [["Mg", "2a", 0, 0, 0], ["Mg", "8g", 0.0982, 0.1773, 0.6087], ["Zn", "2c", 0, 0.5, 0.25], ["In", "8g", 0.0545, 0.3383, 0.9271], ["In", "8g", 0.1209, 0.209, 0.2598]]}}, "values": {"formation_energy_eV_per_atom": -0.025, "energy_above_hull_meV_per_atom": 91, "cohesive_energy_eV_per_atom": 2.11, "band_gap_eV": 0.0, "states_at_fermi_level_per_eV_per_atom": 0.41, "unenhanced_sommerfeld_coefficient_mJ_per_K2_per_mol_of_atoms": 0.97, "density_g_per_cm3": 5.47, "volume_Å3_per_atom": 23.97, "magnetic_order": "none", "dimensions_of_bonding": 3, "is_polar": false, "nearest_neighbours_Å": {"Zn–In": 2.82, "Mg–In": 2.96, "In–In": 3.01}, "neighbours": {"Mg1": "8 In (4 at 3.09 and 4 at 3.14 Å)", "Mg2": "8 In at 2.96 to 3.49 Å and 3 Mg (2 at 3.14 and 1 at 3.53 Å)", "Zn": "8 In (4 at 2.82 and 4 at 3.09 Å)", "In1": "6 In at 3.01 to 3.71 Å, 5 Mg at 3.08 to 3.49 Å and 1 Zn at 3.09 Å", "In2": "1 Zn at 2.82 Å, 5 Mg at 2.96 to 3.09 Å and 3 In (1 at 3.07, 1 at 3.22 and 1 at 3.45 Å)"}, "lowest_mixture_of_other_formulas": [{"formula": "Mg3In4", "space_group": "Cmmm", "share_of_atoms": 0.464, "formation_energy_eV_per_atom": -0.123, "structure_is_by_analogy": true}, {"formula": "Mg2In5", "space_group": "P4/mbm", "share_of_atoms": 0.429, "formation_energy_eV_per_atom": -0.096, "structure_is_by_analogy": true}, {"formula": "MgZn2", "space_group": "P6_3/mmc", "share_of_atoms": 0.107, "formation_energy_eV_per_atom": -0.165, "structure_is_from": "the Materials Project"}], "energy_above_that_mixture_meV_per_atom": 91}, "notes_on_the_results": {"notes": ["DFT reaches this structure both by itself and after a learned potential has taken the relaxation's first steps. No distortion of lower symmetry was looked for, except any that an order of spins or orbitals brings, so the crystal may be unstable against one.", "No moments survive from a start with parallel spins."]}, "run_times": {"relaxation_and_ground_state": ["The learned potential PET-MAD, first guess at the structure, which DFT may not use (14 atoms): 10 s on 4 vCPUs (AMD EPYC).", "r²SCAN single point, 4 runs (14 atoms): from 18 s (96 k-points, light settings) to 33 s (96 k-points, spin-polarised, light settings) on 4 vCPUs (Intel Xeon), summing to 1.9 min.", "r²SCAN single point (14 atoms, 256 k-points): 18 s on 16 vCPUs (Intel Xeon).", "r²SCAN relaxation, 3 runs (14 atoms): from 11 s (45 k-points, 4 steps) to 31 s (256 k-points, 5 steps) on 16 vCPUs (Intel Xeon), summing to 58 s.", "r²SCAN single point with band energies (14 atoms, 192 k-points, bands at 130 k-points): 31 s on 16 vCPUs (Intel Xeon).", "Together these used 37 vCPU-minutes."]}}